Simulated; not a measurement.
{"formula": "ZnS", "space_group": "F-43m", "property": "point defect", "of": {"defect": "S on Zn's site"}, "method": {"name": "DD-RSH-CAM supercell at one k-point, with the atoms relaxed from where r²SCAN left them after a search in PBEsol, and corrected for its size, with r²SCAN's changes of energy in a larger supercell of 128 atoms", "program": "VASP 6.6.1, with our DFT code for the band gap and the permittivities, and pydefect 0.10.1 for the correction", "known_error": "This sort of defect wasn't checked systematically, but donors' levels deeper than 0.1 eV were 0.4 eV from measured ones on average, and anion vacancies' 0.2 eV; those tests had no larger supercell and no relaxation in the hybrid."}, "notes": ["VASP then relaxed the perfect cell and five of the defect's structures in DD-RSH-CAM, on the same lattice. The perfect cell's atoms hardly moved. The valence-band top is the perfect cell's highest level, moved by r²SCAN's step from its k-point to the true top, and the gap of 4.1 eV is DD-RSH-CAM's by our DFT code. DD-RSH-CAM's share of exact exchange falls from 100% at short range to 18% at long range, which is the inverse of the crystal's electronic permittivity, and is half way between at 0.4 Å.", "Only the nearest neighbours are listed, so longer bonds may be left out.", "The remaining notes are on the crystal's structure and ground state.", "The gap in r²SCAN is typically 20 to 30% too narrow, by our tests."], "caution": "Some of these results are doubtful; see the notes after them.", "values": {"host_band_gap_eV": 4.09, "stable_charges": [2, 1, 0, -1, -2], "transition_levels": [{"charges": "+2/+1", "above_valence_band_eV": 0.66, "below_conduction_band_eV": 3.42}, {"charges": "+1/0", "above_valence_band_eV": 1.12, "below_conduction_band_eV": 2.96}, {"charges": "0/-1", "above_valence_band_eV": 2.54, "below_conduction_band_eV": 1.55}, {"charges": "-1/-2", "above_valence_band_eV": 2.86, "below_conduction_band_eV": 1.23}], "capture_of_a_carrier": {"charge_before": -1, "captures": "hole", "zero_phonon_line_eV": 2.54, "relaxation_energy_eV": 1.47, "mean_phonon_energy_meV": 13, "huang_rhys_factor": 113.5, "classical_barrier_to_nonradiative_capture_eV": 0.2, "emission_peak_if_radiative_eV": 1.07, "emission_width_at_300_K_eV": 0.65}}, "structure": {"cell": {"a": 5.39}, "sites": [["Zn", "4a", 0, 0, 0], ["S", "4c", 0.25, 0.25, 0.25]], "relaxed_in": "r²SCAN", "starting_structure": "a measured one from the Crystallography Open Database"}, "ground_state": {"method": "r²SCAN", "program": "our DFT code", "energy_above_hull_meV_per_atom": 0, "magnetic_order": "none"}, "notes_on_the_results": {"notes": ["Charges from +4 to −2 were calculated, in a supercell of 54 atoms whose images lie 11.4 Å apart. There, at one mean-value k-point, away from Γ, VASP relaxed 25 defect structures with PBEsol, and then, with r²SCAN, the best at each charge that the defect held. A relaxation stops, often at its first step in the second functional, once it is predicted to gain under 4 meV more in the first or 8 meV in the second, and that gain is counted. One that runs out of steps may have up to 50 meV left. The size correction (after Kumagai and Oba) uses a static permittivity of 8.5.", "With r²SCAN, VASP also relaxed the states that are stable or nearly so in a larger supercell, of 128 atoms whose images lie 15.2 Å apart, and corrected them likewise. That changed their energies by +0.21 eV at +2, +0.15 eV at +1, +0.07 eV at 0, +0.20 eV at −1 and +0.01 eV at −2. DD-RSH-CAM wasn't run in that cell, and its energies at those charges are given the same changes. A still larger cell might move a level by up to as much again, either way.", "As the Fermi level rises through the gap, the defect's charge goes from +2 to +1, then 0, then −1, then −2. (+2/+1) lies 0.66 eV above the valence-band top and 3.42 eV below the conduction-band bottom. (+1/0) lies 1.12 eV above the valence-band top and 2.96 eV below the conduction-band bottom. (0/−1) lies 2.54 eV above the valence-band top and 1.55 eV below the conduction-band bottom. (−1/−2) lies 2.86 eV above the valence-band top and 1.23 eV below the conduction-band bottom.", "Counting from the valence-band top, the study from r²SCAN's energies, in HSE06's gap of 3.4 eV, has (+2/+1) at 0.26 eV; (+1/0) at 0.73 eV; (0/−1) at 1.98 eV; (−1/−2) at 2.43 eV. That puts (+2/+1) 3.11 eV, (+1/0) 2.64 eV, (0/−1) 1.39 eV and (−1/−2) 0.94 eV below HSE06's conduction-band bottom.", "At a charge of +2, it has 3 S at 2.06 to 2.51 Å, where Zn had 4 S at 2.33 Å. At a charge of +1, with one unpaired electron and 84% of the atoms' spin on two S, it has 2 S at 2.08 to 2.13 Å, where Zn had 4 S at 2.33 Å, and lies 0.5 Å off the site. At a charge of 0, it has 3 S at 2.13 to 2.44 Å, where Zn had 4 S at 2.33 Å, and lies 0.8 Å off the site. At a charge of −1, with one unpaired electron and 70% of the atoms' spin on one S, it has 2 S at 2.27 Å, where Zn had 4 S at 2.33 Å, and lies 1.2 Å off the site. At a charge of −2, it has 1 S at 2.13 Å and 2 Zn at 2.42 to 2.52 Å, where Zn had 4 S at 2.33 Å, and lies 1.5 Å off the site, and one S atom has moved 1.1 Å away from the defect's site.", "The defect's own relaxation in DD-RSH-CAM gained 0.12 eV at +2, 0.15 eV at +1, 0.06 eV at 0, 0.01 eV at −1 and 0.06 eV at −2.", "At a charge of −1 the defect can capture a hole from the valence-band top, which frees 2.54 eV. The atoms then move, by 5.7 amu^½ Å in mass-weighted distance, and give 1.47 eV to phonons, so the emission peaks at 1.07 eV. Of that relaxation, 0.12 eV is the correction for the cell's size, mostly for the ions' polarisation beyond it. The motion and its forces are only those within the cell. By the forces that set off that motion, the phonons' mean energy is 13 meV, and so the Huang–Rhys factor is 114. That makes the band 0.32 eV wide at half its height in the cold, and 0.65 eV at 300 K. The two states' parabolas cross 0.20 eV up, which is the classical barrier to capture without light. Any error in DD-RSH-CAM's gap passes into these energies. Stiff modes rule the phonons' mean energy, so the Huang–Rhys factor is a lower bound. This hybrid's light wasn't checked against measurement."]}, "run_times": {"this_property": ["Our DFT code, r²SCAN DFPT permittivity and Born charges with their ground state (2 atoms, 7×7×7 k-mesh, 7×7×7 k-mesh for the density and further k-points of its own for the field's response): 6 s on 4 vCPUs (AMD EPYC).", "Our DFT code, RPA@r²SCAN dielectric matrix at one q-point with its ground state (2 atoms, 2×2×2 k-mesh, 351 empty bands, 150 eV screening cutoff): 2 s on 4 vCPUs (AMD EPYC).", "Our DFT code, DD-RSH-CAM single point (2 atoms, 6×6×6 k-mesh): 6 s on 16 vCPUs (AMD EPYC).", "Our DFT code, r²SCAN single point (2 atoms, 6×6×6 k-mesh): 4 s on 4 vCPUs (AMD EPYC).", "Our DFT code, HSE06 single point (2 atoms, 6×6×6 k-mesh): 4 s on 16 vCPUs (AMD EPYC).", "Our DFT code, r²SCAN single point with band energies (2 atoms, 432 k-points, bands at 4 k-points): 3 s on 4 vCPUs (AMD EPYC).", "Our DFT code, r²SCAN DFPT Γ-point phonons, permittivity and Born charges with their ground state (2 atoms, 7×7×7 k-mesh, 7×7×7 k-mesh for the density and further k-points of its own for the field's response): 7 s on 4 vCPUs (AMD EPYC).", "pydefect, finite-size charge corrections, 32 runs: 2 to 3 s each on 4 vCPUs, summing to 65 s.", "Its runs, timed or not, include those on the perfect crystal, and the semilocal search for the defect's structures."]}}